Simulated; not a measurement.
{"conductor": "W2N (fcc metal with ordered N in half of its octahedral holes)", "space_group": "I4_1/amd (141)", "shape": "a free-standing (100) film", "atoms_in_the_bare_cut's_repeat": "W12N6", "nominal_thickness_nm_at_r²SCAN's_lattice": 0.64, "series": ["The (100) films of W2N (fcc metal with ordered N in half of its octahedral holes)", "Conductors' bare films of about 0.7 nm in thickness"], "about": "The ballistic conductance counts the channels that are open along the current, with the atoms at rest. It's the most that this perfect periodic structure could pass, with ideal contacts, and isn't a resistivity: a real line conducts far less once it's longer than a mean free path, and roughness can scatter its surface's states most.", "method": "Plane-wave PAW DFT in VASP, in r²SCAN, PBEsol, RPBE and PBEsol+SOC, at 450 eV, with the datasets N and W_sv, about 15 Å of vacuum and no dipole correction. The structure is r²SCAN's, and in PBEsol and RPBE it's scaled evenly to that method's own bulk volume, without being relaxed again. PBEsol+SOC adds spin–orbit coupling to PBEsol's converged potential, without further self-consistency. The self-consistent run, which gives the work function, has a Gaussian smearing of 0.06 eV, and k-points that span 60 Å or more. In its fixed potential we took the bands and their slopes at 66 k-points in r²SCAN. Our own script then continued each level linearly across its cell of that mesh, found the chemical potential at 300 K, and averaged the number of open channels over the electrons' energies. The bulk's values are calculated likewise, along the same direction. The nominal thickness is that of a layer that holds the conductor's atoms at the bulk's mean volume for an atom. The excess energy is at 0 K, over as much of the bulk crystal as its atoms make. 1 fΩ m² is 10⁻¹⁵ Ω m², and one quantum is 77.5 µS.", "structure_found_by": "It's a flat cut through the crystal. It keeps r²SCAN's bulk lattice along its plane, in the shortest repeat. PBEsol relaxed all its atoms, both as cut and from a shaken start with no symmetry. The shaken one ended no lower, to within 7 meV, so r²SCAN then relaxed the other. Longer repeats and other packings weren't searched, so it needn't be the lowest form, and a real film might reconstruct or break up. r²SCAN's relaxation has 0.1 eV of smearing, and k-points that span 40 Å or more. With those it also tried a start with parallel moments and one with mixed signs. No moment of 0.1 μB stayed that lowers the cell by 3 meV, so the final runs start with no spin.", "tests": "Our sums gave free electrons' exact conductance within 1% in one, two and three dimensions, but they can miscount at a node or a small gap, usually upwards, unless the mesh there is very fine. Several metals' bulk conductances are within about 1% of those that a second code, our DFT code, gave by another method, and CoSi's and CuAl2's within 3%. A finer mesh moved most tested bulks' by at most about 1%. In seven films, of Cu, Ru, Mo, NiAl, MoP, CoSi and NbAs, a cutoff of 600 eV, 5 Å more vacuum, denser k-points or a finer mesh for the bands moved r²SCAN's conductance by at most 1.1%, its excess energy by 0.4% and its work function by 0.03 eV (0.7%). ", "lab_check": "The conductance hasn't been checked against measurements. The work functions missed our check, on 24 clean faces of ten elements, in films of 1.5 nm or more, against Derry, Kern and Worth's recommended values (as arXiv:1902.07811 quotes them). On average r²SCAN's were 0.28 eV (5.9%) off, PBEsol's 0.20 eV (4.2%) and RPBE's 0.41 eV (8.7%), mostly too low, where our mark was 5%. Their changes between faces were 38 to 43% off, against a mark of 35%, though about 89% had the right sign.", "results": {"r²SCAN": {"ballistic_conductance_along": {"[010]": {"in_quanta_of_2e2_over_h_per_nm_of_width": 5.65, "per_area_of_the_cross_section_per_fOhm_m2": 0.679, "the_bulk's_per_fOhm_m2": 0.879, "over_the_bulk's": 0.772, "quanta_with_the_chemical_potential_shifted_by_eV": {"-0.2": 4.94, "-0.1": 5.6, "+0.1": 5.12, "+0.2": 5.63}}, "[001]": {"in_quanta_of_2e2_over_h_per_nm_of_width": 4.4, "per_area_of_the_cross_section_per_fOhm_m2": 0.529, "the_bulk's_per_fOhm_m2": 0.722, "over_the_bulk's": 0.733, "quanta_with_the_chemical_potential_shifted_by_eV": {"-0.2": 4.02, "-0.1": 4.62, "+0.1": 3.53, "+0.2": 4.18}}}, "density_of_states_at_the_chemical_potential_per_eV_and_atom_of_the_conductor": 0.589, "the_bulk's_density_of_states": 0.504, "work_function_eV": 4.01, "excess_energy_eV_per_atom": 0.503, "excess_energy_per_nominal_surface_J_m2": 2.15}, "PBEsol": {"lengths_scaled_by": 0.9955, "ballistic_conductance_along": {"[010]": {"in_quanta_of_2e2_over_h_per_nm_of_width": 5.79, "per_area_of_the_cross_section_per_fOhm_m2": 0.699, "the_bulk's_per_fOhm_m2": 0.917, "over_the_bulk's": 0.763, "quanta_with_the_chemical_potential_shifted_by_eV": {"-0.2": 5.04, "-0.1": 5.9, "+0.1": 5.18, "+0.2": 5.86}}, "[001]": {"in_quanta_of_2e2_over_h_per_nm_of_width": 4.57, "per_area_of_the_cross_section_per_fOhm_m2": 0.552, "the_bulk's_per_fOhm_m2": 0.744, "over_the_bulk's": 0.741, "quanta_with_the_chemical_potential_shifted_by_eV": {"-0.2": 3.95, "-0.1": 4.57, "+0.1": 4.22, "+0.2": 5.24}}}, "density_of_states_at_the_chemical_potential_per_eV_and_atom_of_the_conductor": 0.612, "the_bulk's_density_of_states": 0.529, "work_function_eV": 4.17, "excess_energy_eV_per_atom": 0.548, "excess_energy_per_nominal_surface_J_m2": 2.36}, "RPBE": {"lengths_scaled_by": 1.0084, "ballistic_conductance_along": {"[010]": {"in_quanta_of_2e2_over_h_per_nm_of_width": 5.71, "per_area_of_the_cross_section_per_fOhm_m2": 0.681, "the_bulk's_per_fOhm_m2": 0.883, "over_the_bulk's": 0.771, "quanta_with_the_chemical_potential_shifted_by_eV": {"-0.2": 4.93, "-0.1": 5.62, "+0.1": 5.13, "+0.2": 5.89}}, "[001]": {"in_quanta_of_2e2_over_h_per_nm_of_width": 4.32, "per_area_of_the_cross_section_per_fOhm_m2": 0.515, "the_bulk's_per_fOhm_m2": 0.722, "over_the_bulk's": 0.714, "quanta_with_the_chemical_potential_shifted_by_eV": {"-0.2": 3.87, "-0.1": 4.46, "+0.1": 3.84, "+0.2": 4.87}}}, "density_of_states_at_the_chemical_potential_per_eV_and_atom_of_the_conductor": 0.647, "the_bulk's_density_of_states": 0.553, "work_function_eV": 3.91, "excess_energy_eV_per_atom": 0.43, "excess_energy_per_nominal_surface_J_m2": 1.8}, "PBEsol+SOC": {"lengths_scaled_by": 0.9955, "ballistic_conductance_along": {"[010]": {"in_quanta_of_2e2_over_h_per_nm_of_width": 5.46, "per_area_of_the_cross_section_per_fOhm_m2": 0.659, "the_bulk's_per_fOhm_m2": 0.89, "over_the_bulk's": 0.741, "quanta_with_the_chemical_potential_shifted_by_eV": {"-0.2": 4.11, "-0.1": 5.2, "+0.1": 3.9, "+0.2": 4.61}}, "[001]": {"in_quanta_of_2e2_over_h_per_nm_of_width": 4.02, "per_area_of_the_cross_section_per_fOhm_m2": 0.486, "the_bulk's_per_fOhm_m2": 0.707, "over_the_bulk's": 0.687, "quanta_with_the_chemical_potential_shifted_by_eV": {"-0.2": 3.12, "-0.1": 3.8, "+0.1": 2.5, "+0.2": 3.62}}}, "density_of_states_at_the_chemical_potential_per_eV_and_atom_of_the_conductor": 0.734, "the_bulk's_density_of_states": 0.569}}, "agreement_on_the_conductance_per_area": {"[010]": {"range_across_methods_as_percent_of_their_mean": 6, "it_is": "below the bulk's in every method"}, "[001]": {"range_across_methods_as_percent_of_their_mean": 13, "it_is": "below the bulk's in every method"}}, "inside_the_film": {"about": "In r²SCAN. The shares of the conductance along [010] weigh each state by its projections on the atoms' spheres, which favour d orbitals.", "layers": 3, "spacings_of_the_top_layers_in_the_bulk_and_here_A": [[2.148, 2.13], [2.148, 2.13]], "percent_of_the_conductance_by_layer_from_the_top": [["W4N2", 40.0], ["W4N2", 20.0], ["W4N2", 40.0]]}, "structure_in_r²SCAN": {"repeat_A": [[4.2964, 0.0, 0.0], [0.0, 7.8595, 0.0]], "currents'_directions": {"[010]": [1.0, 0.0, 0.0], "[001]": [0.0, 1.0, 0.0]}, "atoms_A": [["N", 2.148, 9.945, 7.347], ["N", 0.0, 7.739, 7.347], ["W", 0.0, 5.685, 7.601], ["W", 2.148, 7.816, 7.613], ["W", 2.148, 4.14, 7.601], ["W", 0.0, 2.008, 7.613], ["N", 0.0, 5.872, 9.65], ["N", 2.148, 3.952, 9.65], ["W", 2.148, 9.705, 9.65], ["W", 0.0, 3.664, 9.65], ["W", 0.0, 7.978, 9.65], ["W", 2.148, 6.161, 9.65], ["N", 2.148, 9.945, 11.953], ["N", 0.0, 7.739, 11.953], ["W", 0.0, 5.685, 11.699], ["W", 2.148, 7.816, 11.687], ["W", 2.148, 4.14, 11.699], ["W", 0.0, 2.008, 11.687]]}, "run_times": ["r²SCAN relaxation of a bulk crystal, in VASP, 2 runs (6 atoms): 112 to 322 s each on 16 vCPUs (AMD EPYC).", "r²SCAN bands of a bulk crystal, in VASP (6 atoms): 611 s on 32 vCPUs (AMD EPYC).", "PBEsol relaxation of a bulk crystal, in VASP, 2 runs (6 atoms): 56 to 221 s each on 16 vCPUs (AMD EPYC).", "PBEsol bands of a bulk crystal, in VASP (6 atoms): 318 s on 32 vCPUs (AMD EPYC).", "RPBE relaxation of a bulk crystal, in VASP, 2 runs (6 atoms): 102 to 159 s each on 16 vCPUs (AMD EPYC).", "RPBE bands of a bulk crystal, in VASP (6 atoms): 230 s on 32 vCPUs (AMD EPYC).", "PBEsol bands with spin–orbit coupling of a bulk crystal, in VASP (6 atoms): 969 s on 32 vCPUs (AMD EPYC).", "PBEsol relaxation of a film, in VASP, 2 runs (18 atoms): 527 to 1,290 s each on 16 vCPUs (AMD EPYC, Intel Xeon).", "r²SCAN relaxation of a film, in VASP (18 atoms): 1,472 s on 16 vCPUs (AMD EPYC).", "r²SCAN single point of a film, in VASP, 2 runs (18 atoms): 956 to 1,530 s each on 16 vCPUs (AMD EPYC, Intel Xeon).", "r²SCAN bands of a film, in VASP (18 atoms): 2,066 s on 16 vCPUs (AMD EPYC).", "r²SCAN single point of a bulk crystal, in VASP (6 atoms): 335 s on 16 vCPUs (AMD EPYC).", "PBEsol bands of a film, in VASP (18 atoms): 978 s on 16 vCPUs (AMD EPYC).", "PBEsol single point of a bulk crystal, in VASP (6 atoms): 143 s on 16 vCPUs (AMD EPYC).", "RPBE bands of a film, in VASP (18 atoms): 657 s on 32 vCPUs (AMD EPYC).", "RPBE single point of a bulk crystal, in VASP (6 atoms): 239 s on 16 vCPUs (AMD EPYC).", "PBEsol bands with spin–orbit coupling of a film, in VASP (18 atoms): 4,224 s on 16 vCPUs (AMD EPYC)."]}